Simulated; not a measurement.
{"formula": "LaNb7O19", "space_group": "P321", "property": "relaxed structure and formation energy", "method": {"name": "r²SCAN", "program": "dft", "known_error": "On oxides and halides in our tests, it missed measured formation enthalpies by 0.07 eV per atom and volumes by 1% on average. Its competing phases and elements may have used any of our builds. Put on one zero, their energies agreed within 0.13 meV per atom in nine of ten, but about one magnetic run in fifty ended in another state."}, "notes": ["A learned potential took the relaxation's first steps, and DFT finished it. No distortion of lower symmetry was looked for, except any that an order of spins or orbitals brings, so the crystal may be unstable against one.", "The hull is built from a list of measured and predicted phases of these elements, in the same method. Most of those were relaxed by a learned potential and then loosely by DFT, which in a few left the potential's cell as it was.", "In our tests the cohesive energies of 22 transition metals missed by 0.4 eV per atom on average, and a compound carries its elements' errors in proportion.", "A label such as Nb1 counts that element's sites, in the structure's order.", "The formation energy is relative to double hcp La, bcc Nb and O₂ molecules.", "Our list of phases has no other structure of this formula, so none was compared.", "The gap in r²SCAN is typically 20 to 30% too narrow, by our tests."], "caution": "Some of these results are doubtful; see the notes after them.", "structure": {"cell": {"a": 6.255, "c": 20.11}, "sites": [["La", "2d", "1/3", "2/3", 0.1537], ["Nb", "2d", "1/3", "2/3", 0.8414], ["Nb", "3e", 0.6448, 0, 0], ["Nb", "3f", 0.359, 0, 0.5], ["Nb", "6g", 0.0004, 0.359, 0.3124], ["O", "2d", "1/3", "2/3", 0.0226], ["O", "2d", "1/3", "2/3", 0.2854], ["O", "2d", "1/3", "2/3", 0.511], ["O", "2d", "1/3", "2/3", 0.6821], ["O", "3e", 0.2429, 0, 0], ["O", "3f", 0.757, 0, 0.5], ["O", "6g", -0.0002, 0.7546, 0.6927], ["O", "6g", 0.0347, 0.4133, 0.4032], ["O", "6g", 0.0537, 0.4287, 0.7907], ["O", "6g", 0.0575, 0.6206, 0.9058]], "relaxed_in": "r²SCAN", "before_relaxation": {"source": "a measured one from the Crystallography Open Database", "space_group": "P321", "cell": {"a": 6.253, "c": 20.068}, "sites": [["La", "2d", "1/3", "2/3", 0.1533], ["Nb", "2d", "1/3", "2/3", 0.8418], ["Nb", "3e", 0.6444, 0, 0], ["Nb", "3f", 0.364, 0, 0.5], ["Nb", "6g", 0.0002, 0.362, 0.3117], ["O", "2d", "1/3", "2/3", 0.0216], ["O", "2d", "1/3", "2/3", 0.2843], ["O", "2d", "1/3", "2/3", 0.5104], ["O", "2d", "1/3", "2/3", 0.6833], ["O", "3e", 0.2452, 0, 0], ["O", "3f", 0.7498, 0, 0.5], ["O", "6g", 0.0005, 0.7519, 0.6942], ["O", "6g", 0.0334, 0.4021, 0.4028], ["O", "6g", 0.0548, 0.426, 0.7916], ["O", "6g", 0.0586, 0.6227, 0.9052]]}}, "values": {"formation_energy_eV_per_atom": -3.012, "energy_above_hull_meV_per_atom": 0, "cohesive_energy_eV_per_atom": 6.82, "band_gap_eV": 2.64, "gap_is_direct": false, "least_direct_gap_eV": 2.83, "density_g_per_cm3": 5.33, "volume_Å3_per_atom": 12.62, "magnetic_order": "none", "dimensions_of_bonding": 3, "is_polar": false, "nearest_neighbours_Å": {"Nb–O": 1.85, "La–O": 2.45}, "neighbours": {"La": "8 O at 2.45 to 2.65 Å", "Nb1": "6 O (3 at 1.93 and 3 at 2.06 Å) [NbO₆ octahedron, angles 81 to 101°]", "Nb2, Nb3 and Nb4": "7 O (6 at 1.85 to 2.11 and 1 at 2.48 to 2.51 Å) [distorted NbO₇ pentagonal bipyramid]", "O1 and O2": "3 Nb at 2.07 to 2.08 Å and 1 La at 2.64 to 2.65 Å", "O3 and O4": "3 Nb at 2.01 to 2.02 Å", "O5, O6 and O7": "3 Nb (2 at 1.97 to 1.99 and 1 at 2.48 to 2.51 Å, the nearest two 155 to 157° apart)", "O8": "2 Nb at 1.85 and 1.97 Å (162° apart)", "O9 and O10": "2 Nb at 1.93 to 2.11 Å (132 to 141° apart) and 1 La at 2.45 to 2.50 Å"}, "shortest_distances_of_other_pairs_Å": {"Nb–Nb": 3.48, "La–Nb": 3.61}, "lowest_mixture_of_other_formulas": [{"formula": "Nb2O5", "space_group": "C2/c", "share_of_atoms": 0.518, "formation_energy_eV_per_atom": -2.889, "structure_is_from": "the Materials Project"}, {"formula": "LaNb3O9", "space_group": "P2_1/m", "share_of_atoms": 0.481, "formation_energy_eV_per_atom": -3.14, "structure_is_from": "Alexandria"}], "energy_above_that_mixture_meV_per_atom": -2}, "measured": ["Measured at an unlisted temperature: a = 6.253 Å and c = 20.068 Å (Hofmann and Gruehn, Zeitschrift für anorganische und allgemeine Chemie 602, 105, 1991; COD 1535552). The relaxed volume is 0.3% larger. In the measured cell, the relaxed fractional coordinates put every atom within 0.07 Å of its measured place.", "Measured: volume 12.58 Å³/atom (diffraction)."], "notes_on_the_results": {"notes": ["In a separate calculation of its elastic constants at 0 K, a strain lowered the structure's energy, so it came out mechanically unstable. These values are for it undistorted.", "Through its 8 O, La shares edges with 9 Nb. Through its 6 to 7 O, each Nb shares edges with 0 to 3 La and 0 to 4 Nb, and corners with 4 to 6 Nb.", "The relaxed crystal is itself among the listed phases, one from the Materials Project, and the Materials Project or the COD lists a sample in its space group.", "No moments survive from a start with parallel spins.", "The band gap is indirect, from Γ to M. The least direct gap lies at M."]}, "run_times": {"relaxation_and_ground_state": ["The learned potential PET-MAD, first guess at the structure, which DFT may not use (54 atoms): 20 s on 4 vCPUs (AMD EPYC).", "r²SCAN single point, 2 runs (54 atoms): 25 s (36 k-points, spin-polarised) and 28 s (72 k-points) on 16 vCPUs.", "r²SCAN relaxation (54 atoms, 36 k-points, 7 steps): 44 s on 16 vCPUs (AMD EPYC).", "r²SCAN single point with band energies, 2 runs (54 atoms, 36 k-points): 32 s (bands at 23 k-points) and 53 s (bands at 26 k-points) on 16 vCPUs (AMD EPYC).", "Together these used 50 vCPU-minutes."]}}